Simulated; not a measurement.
{"formula": "Li2In2GeSe6", "space_group": "Cc", "property": "orbital make-up of the electronic states", "method": {"name": "r²SCAN+rVV10, with Löwdin's projections of the states", "program": "our DFT code", "known_error": "In our tests on 61 crystals, our DFT code and VASP agreed within 0.05 eV on a centre and 1 point on a share nine times in ten, but another choice of orbitals often changes a share by 10 to 60% of itself, and typically moves a centre by 0.1 eV, or by 0.3 for an early metal's d and 0.7 for a metal's p."}, "notes": ["Our DFT code projects the states on free atoms' orbitals, made orthogonal by Löwdin's method, and our own script averages over energy, so counts and shares are approximate.", "A shell's centre is the mean energy of the middle 80% of its filled states, over all its element's atoms, and its marks are the means around their 10% and 90% points. Its count includes its share of the bonds, so a formally empty shell has one too.", "Energies are from the valence-band top, and states are counted down to −17 eV. A shell may have gaps between its marks, so its centre is a mean and needn't be a level. Weight in a distant band can pull a mark far out, and the centre too.", "The shares of the highest filled and the lowest empty state are means over any states that are degenerate with them. Those within 0.3 eV can differ, since a flatter band nearby can outweigh that state.", "The rest of the states lies in shells that aren't named, such as most elements' outer s, or in no orbital, as between the atoms. Most metals' empty p shells aren't projected on, so their neighbours' counts and shares take in part of that weight.", "These states are calculated without spin–orbit coupling, which would split In 5p and Se 4p.", "The remaining notes are on the crystal's structure and ground state.", "The gap in r²SCAN+rVV10 is typically 20 to 30% too narrow, by our tests."], "structure": {"cell": {"a": 12.762, "b": 7.449, "c": 12.694, "beta": 110.04}, "sites": [["Li", "4a", 0, 0.1005, 0], ["Li", "4a", 0.211, 0.2947, 0.6676], ["In", "4a", 0.0234, 0.4068, 0.3142], ["In", "4a", 0.3458, 0.0702, 0.0102], ["Ge", "4a", 0.275, 0.2336, 0.2517], ["Se", "4a", 0.0182, 0.2549, 0.4971], ["Se", "4a", 0.1965, 0.2623, 0.0577], ["Se", "4a", 0.2031, 0.9775, 0.3061], ["Se", "4a", 0.2299, 0.4859, 0.3371], ["Se", "4a", 0.3972, 0.2301, 0.6235], ["Se", "4a", 0.4684, 0.2491, 0.3031]], "relaxed_in": "r²SCAN+rVV10", "starting_structure": "a measured one from the Crystallography Open Database"}, "values": {"filled_shells": {"In 5s": {"electrons_per_atom": 1.0, "centre_eV": -5.53, "lower_mark_eV": -11.8, "upper_mark_eV": -3.7}, "In 5p": {"electrons_per_atom": 1.6, "centre_eV": null, "lower_mark_eV": null, "upper_mark_eV": -1.3}, "Ge 4s": {"electrons_per_atom": 1.2, "centre_eV": -9.26, "lower_mark_eV": -13.7, "upper_mark_eV": -6.5}, "Ge 4p": {"electrons_per_atom": 2.3, "centre_eV": null, "lower_mark_eV": null, "upper_mark_eV": -1.9}, "Se 4p": {"electrons_per_atom": 4.6, "centre_eV": -1.85, "lower_mark_eV": -4.6, "upper_mark_eV": -0.5}}, "shares_within_0.3_eV_of_the_valence_band_top_percent": {"Se 4p": 96, "In 5p": 1, "Ge 4p": 1, "the rest": 2}, "shares_within_0.3_eV_of_the_conduction_band_bottom_percent": {"Se 4p": 44, "Ge 4s": 24, "In 5s": 10, "In 5p": 5, "Ge 4p": 1, "the rest": 16}, "shares_of_the_highest_filled_state_percent": {"Se 4p": 96, "Ge 4p": 1, "the rest": 3}, "shares_of_the_lowest_empty_state_percent": {"Se 4p": 45, "Ge 4s": 27, "In 5s": 8, "In 5p": 5, "the rest": 15}}, "ground_state": {"method": "r²SCAN+rVV10", "program": "our DFT code", "energy_above_hull_meV_per_atom": 5, "magnetic_order": "none"}, "notes_on_the_results": {"notes": ["Part of In 5p lies far down, among the s bands, which pull its lower mark down to −12.5 eV, and can pull its centre too, which comes out at −4.83 eV, so neither is given as a value.", "Part of Ge 4p lies far down, among the s bands, which pull its lower mark down to −12.3 eV, and can pull its centre too, which comes out at −5.32 eV, so neither is given as a value."]}, "run_times": {"this_property": ["Our DFT code, r²SCAN+rVV10 single point with density of states (22 atoms, 4×4×4 k-mesh, 9×9×9 k-mesh for the density of states): 4.0 min on 16 vCPUs (AMD EPYC)."]}}